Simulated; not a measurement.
{"formula": "Ta3W(PO4)6", "space_group": "R3", "property": "relaxed structure and formation energy", "method": {"name": "r²SCAN+U (U = 3 eV on W)", "program": "dft", "known_error": "On oxides and halides with a U in our tests, it missed measured formation enthalpies by 0.03 eV per atom and volumes by 1% on average. Its competing phases and elements may have used any of our builds. Put on one zero, their energies agreed within 0.13 meV per atom in nine of ten, but about one magnetic run in fifty ended in another state."}, "notes": ["The values with spin–orbit coupling rest on a further run, with no atom moved and the spins started along c. All the others leave it out.", "The hull is built from a list of measured and predicted phases of these elements, in the same method. Most of those were relaxed by a learned potential and then loosely by DFT, which in a few left the potential's cell as it was.", "The energies of the metals with a U, and of O₂, F₂ and Cl₂, each have a shift that is fitted to measured formation enthalpies.", "A label such as Ta1 counts that element's sites, in the structure's order.", "The formation energy is relative to bcc Ta, W's fitted energy, black P (measured enthalpies usually start from red P or else from white P, which lies higher) and O₂'s fitted energy.", "Our list of phases has no other structure of this formula, so none was compared.", "The formation energy isn't corrected for spin–orbit coupling.", "The gap in r²SCAN+U may be too narrow, but a U on Mo or W can also open a gap in a crystal that is really a metal.", "The magnetic orders were compared without spin–orbit coupling, which is strong on W, and can change which is lowest.", "r²SCAN+U can choose the wrong magnetic order, or give one to a crystal that really has none."], "caution": "Some of these results are doubtful; see the notes after them.", "structure": {"cell": {"a": 8.679, "c": 22.36}, "sites": [["Ta", "3a", 0, 0, 0], ["Ta", "3a", 0, 0, 0.2151], ["Ta", "3a", 0, 0, 0.4986], ["W", "3a", 0, 0, 0.7143], ["P", "9b", 0.0048, 0.7208, 0.1067], ["P", "9b", 0.0508, 0.3823, 0.2747], ["O", "9b", -0.004, 0.1867, 0.2622], ["O", "9b", 0.0213, 0.1949, 0.5513], ["O", "9b", 0.0509, 0.847, 0.0526], ["O", "9b", 0.0583, 0.8369, 0.7679], ["O", "9b", 0.1715, 0.444, 0.3277], ["O", "9b", 0.1494, 0.6604, 0.8299], ["O", "9b", 0.1762, 0.4576, 0.6185], ["O", "9b", 0.1611, 0.685, 0.1147]], "relaxed_in": "r²SCAN+U (U = 3 eV on W)", "before_relaxation": {"source": "a guess, made by putting other elements into a known structure and scaling its cell", "space_group": "R3", "cell": {"a": 8.765, "c": 22.209}, "sites": [["Ta", "3a", 0, 0, 0], ["Ta", "3a", 0, 0, 0.218], ["Ta", "3a", 0, 0, 0.4998], ["W", "3a", 0, 0, 0.718], ["P", "9b", 0.0003, 0.7181, 0.1099], ["P", "9b", 0.0495, 0.3825, 0.2761], ["O", "9b", 0.0218, 0.197, 0.2652], ["O", "9b", 0.0259, 0.1973, 0.5535], ["O", "9b", 0.0297, 0.8336, 0.0541], ["O", "9b", 0.0313, 0.8243, 0.7733], ["O", "9b", 0.1542, 0.4528, 0.3322], ["O", "9b", 0.1618, 0.6819, 0.8318], ["O", "9b", 0.163, 0.4692, 0.6167], ["O", "9b", 0.1681, 0.7035, 0.1184]]}}, "values": {"formation_energy_eV_per_atom": -2.702, "energy_above_hull_meV_per_atom": 0, "band_gap_eV": 1.7, "gap_is_direct": true, "least_direct_gap_eV": 1.7, "density_g_per_cm3": 4.43, "volume_Å3_per_atom": 14.3, "magnetic_order": "ferromagnetic", "kind_of_order_is_decided_in_this_method": false, "net_moment_μB_per_formula_unit": 3.0, "band_gap_with_spin_orbit_eV": 1.48, "dimensions_of_bonding": 3, "is_polar": true, "nearest_neighbours_Å": {"P–O": 1.49, "Ta–O": 1.94, "W–O": 2.1}, "neighbours": {"Ta1, Ta2 and Ta3": "6 O at 1.94 to 1.99 Å [TaO₆ octahedron]", "W": "6 O at 2.10 Å [WO₆ octahedron]", "P1 and P2": "4 O at 1.49 to 1.55 Å", "O1, O2, O3, O6, O7 and O8": "1 P at 1.54 to 1.55 Å and 1 Ta at 1.94 to 1.99 Å (P–O–Ta 151 to 161°)", "O4 and O5": "1 P at 1.49 Å and 1 W at 2.10 Å (P–O–W 144 to 146°)"}, "lowest_mixture_of_other_formulas": [{"formula": "TaO(PO4)", "space_group": "Pnma", "share_of_atoms": 0.618, "formation_energy_eV_per_atom": -2.917, "structure_is_from": "the Materials Project"}, {"formula": "WP2O7", "space_group": "P2_1", "share_of_atoms": 0.294, "formation_energy_eV_per_atom": -2.334, "structure_is_from": "the Materials Project"}, {"formula": "P2O5", "space_group": "Pnma", "share_of_atoms": 0.082, "formation_energy_eV_per_atom": -2.224, "structure_is_from": "the Materials Project"}, {"formula": "P", "share_of_atoms": 0.006}], "energy_above_that_mixture_meV_per_atom": -31}, "notes_on_the_results": {"notes": ["DFT reaches this structure both by itself and after a learned potential has taken the relaxation's first steps. No distortion of lower symmetry was looked for, except any that an order of spins or orbitals brings, so the crystal may be unstable against one.", "Through its 6 O, each Ta shares corners with 6 P. Through its 6 O, W shares corners with 6 P. Through its 4 O, each P shares corners with 3 Ta and 1 W.", "The magnetic order is undecided, since the lowest states are too close to rank with confidence. The spins lie 8.7 Å or more apart and hardly couple, so they would be paramagnetic at all but the lowest temperatures.", "Occupations of the d shells' natural orbitals, out of 1 for each spin, with U = 3 eV on W: W, majority 0.98, 0.97 × 2, 0.24 × 2 and minority 0.22 × 2, 0.08 × 3.", "The band gap is direct, at the zone-boundary point k = (0, 0, 1.5). Both edges of the gap belong to the majority spin. Here k is in the reciprocal axes of the conventional cell."]}, "run_times": {"relaxation_and_ground_state": ["The learned potential PET-MAD, first guess at the structure, which DFT may not use (34 atoms): 17 s on 4 vCPUs (AMD EPYC).", "r²SCAN+U single point, 10 runs: from 9 s (34 atoms, 25 k-points, spin-polarised) to 44 s (68 atoms, 16 k-points, spin-polarised, light settings) on 16 vCPUs (AMD EPYC), summing to 4.4 min.", "r²SCAN+U relaxation, 4 runs (34 atoms): from 18 s (25 k-points, 8 steps) to 49 s (50 k-points, spin-polarised, 8 steps) on 16 vCPUs (AMD EPYC), summing to 1.8 min.", "r²SCAN+U single point (34 atoms, 25 k-points, light settings): 32 s on 4 vCPUs (AMD EPYC).", "r²SCAN+U single point with band energies, 4 runs (34 atoms, spin-polarised): from 20 s (16 k-points, bands at 15 k-points) to 65 s (98 k-points, bands at 44 k-points) on 16 vCPUs (AMD EPYC), summing to 2.8 min.", "r²SCAN+U+SOC single point with band energies, 2 runs (34 atoms, 16 k-points): 38 s (bands at 15 k-points) and 44 s (with a search for the band edges over many further k-points) on 16 vCPUs (AMD EPYC).", "Together these used 2.8 vCPU-hours."]}}